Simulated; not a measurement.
{"pair": "H–Fe", "atomic_numbers": [1, 26], "series": ["Short-range repulsion between H and another atom", "Short-range repulsion between Fe and another atom"], "about": "The energy of two neutral atoms as they're pushed together, over that of the separate atoms in the same method. It sets how an ion scatters and slows in plasma etching, sputtering and implantation. Each value is that of the lowest electronic state found with the nuclei at rest. A real collision can be too fast to stay in that state, and can eject electrons, and in a solid the neighbours change the last few eV.", "method": "All-electron calculations in PySCF, spin-unrestricted, with scalar relativity (spin-free X2C), Gaussian nuclei, density fitting and no spin–orbit coupling. The basis is Dyall's uncontracted all-electron triple-zeta one, to which we added even-tempered diffuse functions, and d and f functions in its gaps. It has no counterpoise correction. Of the functionals, r²SCAN is the main one, and only ωB97M-V has a term for dispersion.", "search": "At each distance r²SCAN searched the spins and the numbers of filled σ, π, δ and φ orbitals, in the like double-zeta basis, with real orbitals and the symmetry C2v. It moved one electron at a time, tried the neighbouring distances' configurations and orbitals, and tried opposite spins on the two atoms. The other methods ranked up to twelve of its configurations within 2 eV of its lowest, in that basis. Its own lowest few and each of theirs were then run in the triple-zeta basis, where each method gives its lowest. They all start from r²SCAN's orbitals, so they can miss a state that it puts higher or lacks, as where Hartree–Fock would part the two spins further, or slide into another of the same symmetry. No solution's stability was tested, so one may be a saddle point, and too high. For each free atom, up to eight within 2 eV were run in every method. A d-block atom was also run from every high-spin filling of its s and d orbitals, and of their hybrids. Under about 100 eV, Hartree–Fock then made a like search of its own for the pair, and gives the lower of its two results. MP2 and CCSD(T) weren't run on that search's states.", "correlated_methods": "CCSD(T) is unrestricted MP2 in the triple-zeta basis, plus the difference between CCSD(T) and MP2 in the double-zeta one, without its highest empty orbitals. For the pair it's the lowest over the configurations that are lowest in r²SCAN, ωB97M-V or MP2. A run with an amplitude over 0.6 has broken down, and isn't counted, for the pair or for an atom. CCSD(T) also needs the same Hartree–Fock determinant in both bases. So under 100 eV it isn't given where a jump in the difference between their MP2 correlation energies suggests otherwise, as at about 0.2% of points. MP2 and CCSD(T) correlate all 27 electrons.", "formulas": "ZBL, Kr–C and Molière aren't calculations of this pair. They're the general screened Coulomb formulas that simulators of sputtering and implantation use, with the last two on Firsov's screening length, as in SDTrimSP's manual (Mutzke et al., report IPP 2019-02).", "numerical_checks": "A sample of 89 pairs was searched again, about twice as widely. Atoms with open d shells are the hardest to search, and there is one such atom in 39 of those pairs, and two in 14. Of the sample's 1845 distances, the second search was over 0.05 eV lower at 5 (at worst by 0.08 eV, for Mg–La at 2.2 Å, or 4% of its energy of 2.11 eV), and the first at 4 (at worst by 0.12 eV, for Br–Zr at 2 Å, or 7.1% of its energy of -1.67 eV). At 24 test geometries of 12 pairs, a much finer grid, exact integrals on the same density, and dropping fewer nearly dependent functions each moved r²SCAN's repulsion by at most 0.004 eV, and at most 0.7%.", "lab_check": "This sort of pair hasn't been checked against measurements, which we have only for pairs of noble gases. Pairs of noble gases missed our check against 26 curves of 14 pairs, which were fitted to the scattering of fast beams between 1954 and 1974, and mostly come from one review (Leonas, Sov. Phys. Usp. 15, 266 (1973)). At the middles of those curves, from 0.4 to 78 eV, r²SCAN's closest approach is off by a mean 5.4% (the mark was 5%, the signed mean is +3.7% and the worst 13%), CCSD(T)'s by 5.4% and the ZBL formula's by 9.7%. In its changes between pairs, of a mean 0.61 Å, r²SCAN is off by 21% (the mark was a third), with the right sign in 219 of the 222 over 0.1 Å.", "doubts": ["Some of these results are doubtful; see the notes after them."], "free_atoms_in_r²SCAN": {"H": {"spin": 1, "highest_filled_level_eV": -8.03}, "Fe": {"spin": 4, "highest_filled_level_eV": -4.53}}, "energies_eV": [{"distance_Å": 0.05, "r²SCAN": 5223.8, "LDA": 5223.4, "PBE0": 5224.1, "ωB97M-V": 5224.6, "Hartree–Fock": 5226.7, "MP2": 5223.8, "CCSD(T)": 5224.8, "ZBL": 5292.9, "Kr–C": 5390.1, "Molière": 5129.1}, {"distance_Å": 0.07, "r²SCAN": 3308.9, "LDA": 3308.4, "PBE0": 3309.2, "ωB97M-V": 3309.6, "Hartree–Fock": 3311.8, "MP2": 3308.7, "CCSD(T)": 3309.9, "ZBL": 3357.4, "Kr–C": 3422.4, "Molière": 3255.4}, {"distance_Å": 0.1, "r²SCAN": 1961.2, "LDA": 1960.0, "PBE0": 1961.2, "ωB97M-V": 1961.6, "Hartree–Fock": 1964.1, "MP2": 1960.5, "CCSD(T)": 1961.7, "ZBL": 1995.9, "Kr–C": 2033.3, "Molière": 1939.1}, {"distance_Å": 0.125, "r²SCAN": 1385.4, "LDA": 1383.7, "PBE0": 1385.1, "ωB97M-V": 1385.5, "Hartree–Fock": 1388.6, "MP2": 1384.4, "CCSD(T)": 1385.6, "ZBL": 1407.6, "Kr–C": 1433.2, "Molière": 1369.7}, {"distance_Å": 0.15, "r²SCAN": 1029.1, "LDA": 1027.2, "PBE0": 1028.7, "ωB97M-V": 1029.2, "Hartree–Fock": 1031.7, "MP2": 1028.2, "CCSD(T)": 1029.4, "ZBL": 1041.2, "Kr–C": 1060.6, "Molière": 1015.1}, {"distance_Å": 0.2, "r²SCAN": 618.8, "LDA": 617.0, "PBE0": 618.5, "ωB97M-V": 618.9, "Hartree–Fock": 621.5, "MP2": 618.0, "CCSD(T)": 619.2, "ZBL": 624.7, "Kr–C": 639.3, "Molière": 613.5}, {"distance_Å": 0.25, "r²SCAN": 394.2, "LDA": 392.6, "PBE0": 394.0, "ωB97M-V": 394.3, "Hartree–Fock": 396.8, "MP2": 393.5, "CCSD(T)": 394.6, "ZBL": 405.7, "Kr–C": 419.0, "Molière": 404.3}, {"distance_Å": 0.3, "r²SCAN": 259.2, "LDA": 257.8, "PBE0": 259.0, "ωB97M-V": 259.3, "Hartree–Fock": 261.5, "MP2": 258.5, "CCSD(T)": 259.5, "ZBL": 277.5, "Kr–C": 290.1, "Molière": 282.8}, {"distance_Å": 0.35, "r²SCAN": 174.8, "LDA": 173.5, "PBE0": 174.6, "ωB97M-V": 174.9, "Hartree–Fock": 176.9, "MP2": 174.1, "CCSD(T)": 175.1, "ZBL": 197.1, "Kr–C": 208.7, "Molière": 206.7}, {"distance_Å": 0.4, "r²SCAN": 120.8, "LDA": 119.5, "PBE0": 120.6, "ωB97M-V": 120.8, "Hartree–Fock": 122.7, "MP2": 120.0, "CCSD(T)": 121.0, "ZBL": 144.2, "Kr–C": 154.5, "Molière": 156.2}, {"distance_Å": 0.45, "r²SCAN": 85.37, "LDA": 84.04, "PBE0": 85.15, "ωB97M-V": 85.3, "Hartree–Fock": 87.11, "MP2": 84.61, "CCSD(T)": 85.4, "ZBL": 107.9, "Kr–C": 116.9, "Molière": 121.0}, {"distance_Å": 0.5, "r²SCAN": 61.6, "LDA": 60.24, "PBE0": 61.39, "ωB97M-V": 61.4, "Hartree–Fock": 63.3, "MP2": 60.85, "CCSD(T)": 61.51, "ZBL": 82.39, "Kr–C": 90.08, "Molière": 95.73}, {"distance_Å": 0.6, "r²SCAN": 33.49, "LDA": 32.29, "PBE0": 33.33, "ωB97M-V": 33.36, "Hartree–Fock": 35.51, "MP2": 32.96, "CCSD(T)": 33.48, "ZBL": 50.31, "Kr–C": 55.79, "Molière": 62.6}, {"distance_Å": 0.7, "r²SCAN": 18.78, "LDA": 17.68, "PBE0": 18.73, "ωB97M-V": 18.76, "Hartree–Fock": 21.22, "MP2": 18.41, "CCSD(T)": 18.92, "ZBL": 32.26, "Kr–C": 36.12, "Molière": 42.66}, {"distance_Å": 0.8, "r²SCAN": 10.37, "LDA": 9.379, "PBE0": 10.44, "ωB97M-V": 10.45, "Hartree–Fock": 13.18, "MP2": 10.24, "CCSD(T)": 10.65, "ZBL": 21.47, "Kr–C": 24.21, "Molière": 29.9}, {"distance_Å": 0.9, "r²SCAN": 5.264, "LDA": 4.349, "PBE0": 5.432, "ωB97M-V": 5.417, "Hartree–Fock": 8.313, "MP2": 5.301, "CCSD(T)": 5.655, "ZBL": 14.71, "Kr–C": 16.68, "Molière": 21.37}, {"distance_Å": 1.0, "r²SCAN": 2.082, "LDA": 1.223, "PBE0": 2.319, "ωB97M-V": 2.286, "Hartree–Fock": 5.147, "MP2": 2.563, "CCSD(T)": 2.61, "ZBL": 10.32, "Kr–C": 11.76, "Molière": 15.49}, {"distance_Å": 1.1, "r²SCAN": 0.103, "LDA": -0.7, "PBE0": 0.385, "ωB97M-V": 0.338, "Hartree–Fock": 2.911, "MP2": 0.596, "CCSD(T)": 0.763, "ZBL": 7.375, "Kr–C": 8.452, "Molière": 11.36}, {"distance_Å": 1.2, "r²SCAN": -1.096, "LDA": -1.846, "PBE0": -0.789, "ωB97M-V": -0.846, "Hartree–Fock": 1.304, "MP2": -0.617, "CCSD(T)": -0.373, "ZBL": 5.355, "Kr–C": 6.17, "Molière": 8.405}, {"distance_Å": 1.3, "r²SCAN": -1.834, "LDA": -2.485, "PBE0": -1.493, "ωB97M-V": -1.557, "Hartree–Fock": 0.074, "MP2": -1.32, "CCSD(T)": -1.057, "ZBL": 3.94, "Kr–C": 4.563, "Molière": 6.263}], "closest_approach": {"about": "The turning point of a head-on collision with that energy in the centre-of-mass frame, by interpolating each method's energies.", "values": [{"energy_eV": 1, "distance_Å": {"r²SCAN": 1.049, "LDA": 1.009, "PBE0": 1.063, "ωB97M-V": 1.06, "Hartree–Fock": 1.217, "MP2": 1.075, "CCSD(T)": 1.084, "ZBL": 1.798, "Kr–C": 1.855, "Molière": 1.965}, "formulas'_errors_in_%_of_r²SCAN's_distance": {"ZBL": 71.5, "Kr–C": 76.9, "Molière": 87.4}, "of_the_methods_but_Hartree–Fock": {"spread_in_%_of_r²SCAN's_distance": 7.1, "against_ZBL": "all stop the atoms closer together"}}, {"energy_eV": 3, "distance_Å": {"r²SCAN": 0.966, "LDA": 0.937, "PBE0": 0.974, "ωB97M-V": 0.973, "Hartree–Fock": 1.095, "MP2": 0.981, "CCSD(T)": 0.984, "ZBL": 1.392, "Kr–C": 1.445, "Molière": 1.559}, "formulas'_errors_in_%_of_r²SCAN's_distance": {"ZBL": 44.1, "Kr–C": 49.6, "Molière": 61.4}, "of_the_methods_but_Hartree–Fock": {"spread_in_%_of_r²SCAN's_distance": 4.8, "against_ZBL": "all stop the atoms closer together"}}, {"energy_eV": 10, "distance_Å": {"r²SCAN": 0.806, "LDA": 0.79, "PBE0": 0.807, "ωB97M-V": 0.807, "Hartree–Fock": 0.86, "MP2": 0.804, "CCSD(T)": 0.81, "ZBL": 1.009, "Kr–C": 1.048, "Molière": 1.142}, "formulas'_errors_in_%_of_r²SCAN's_distance": {"ZBL": 25.2, "Kr–C": 30.1, "Molière": 41.7}, "of_the_methods_but_Hartree–Fock": {"spread_in_%_of_r²SCAN's_distance": 2.5, "against_ZBL": "all stop the atoms closer together"}}, {"energy_eV": 30, "distance_Å": {"r²SCAN": 0.619, "LDA": 0.612, "PBE0": 0.618, "ωB97M-V": 0.618, "Hartree–Fock": 0.632, "MP2": 0.616, "CCSD(T)": 0.619, "ZBL": 0.717, "Kr–C": 0.745, "Molière": 0.799}, "formulas'_errors_in_%_of_r²SCAN's_distance": {"ZBL": 15.9, "Kr–C": 20.5, "Molière": 29.1}, "of_the_methods_but_Hartree–Fock": {"spread_in_%_of_r²SCAN's_distance": 1.1, "against_ZBL": "all stop the atoms closer together"}}, {"energy_eV": 100, "distance_Å": {"r²SCAN": 0.4268, "LDA": 0.4249, "PBE0": 0.4265, "ωB97M-V": 0.4268, "Hartree–Fock": 0.4294, "MP2": 0.4257, "CCSD(T)": 0.427, "ZBL": 0.4638, "Kr–C": 0.4796, "Molière": 0.4904}, "formulas'_errors_in_%_of_r²SCAN's_distance": {"ZBL": 8.7, "Kr–C": 12.4, "Molière": 14.9}, "of_the_methods_but_Hartree–Fock": {"spread_in_%_of_r²SCAN's_distance": 0.5, "against_ZBL": "all stop the atoms closer together"}}, {"energy_eV": 300, "distance_Å": {"r²SCAN": 0.2822, "LDA": 0.2816, "PBE0": 0.2821, "ωB97M-V": 0.2822, "Hartree–Fock": 0.2831, "MP2": 0.2819, "CCSD(T)": 0.2823, "ZBL": 0.2893, "Kr–C": 0.2952, "Molière": 0.2913}, "formulas'_errors_in_%_of_r²SCAN's_distance": {"ZBL": 2.5, "Kr–C": 4.6, "Molière": 3.2}, "of_the_methods_but_Hartree–Fock": {"spread_in_%_of_r²SCAN's_distance": 0.3, "against_ZBL": "all stop the atoms closer together"}}, {"energy_eV": 1000, "distance_Å": {"r²SCAN": 0.1526, "LDA": 0.1524, "PBE0": 0.1525, "ωB97M-V": 0.1526, "Hartree–Fock": 0.1528, "MP2": 0.1525, "CCSD(T)": 0.1526, "ZBL": 0.1536, "Kr–C": 0.1553, "Molière": 0.1513}, "formulas'_errors_in_%_of_r²SCAN's_distance": {"ZBL": 0.7, "Kr–C": 1.8, "Molière": -0.8}, "of_the_methods_but_Hartree–Fock": {"spread_in_%_of_r²SCAN's_distance": 0.1, "against_ZBL": "all stop the atoms closer together"}}, {"energy_eV": 3000, "distance_Å": {"r²SCAN": 0.075, "LDA": 0.075, "PBE0": 0.075, "ωB97M-V": 0.075, "Hartree–Fock": 0.075, "MP2": 0.075, "CCSD(T)": 0.075, "ZBL": 0.0758, "Kr–C": 0.0768, "Molière": 0.0742}, "formulas'_errors_in_%_of_r²SCAN's_distance": {"ZBL": 1.1, "Kr–C": 2.4, "Molière": -1.1}, "of_the_methods_but_Hartree–Fock": {"spread_in_%_of_r²SCAN's_distance": 0.0, "against_ZBL": "all stop the atoms closer together"}}]}, "momentum_transfer_cross_section": {"about": "The classical scattering integral of 1 − cos θ over the impact area, at that energy in the centre-of-mass frame, by our own quadrature. A calculated curve counts only where it's positive, so the pair's attraction is left out. The nuclear stopping is the energy that the moving atom loses to one at rest, integrated over the impact area, and so is that area times half its loss in a head-on collision. It's for the elements' mean masses, and leaves out electronic stopping.", "values": [{"energy_eV": 100, "area_Å²": {"r²SCAN": 0.746, "LDA": 0.737, "PBE0": 0.744, "ωB97M-V": 0.745, "Hartree–Fock": 0.757, "MP2": 0.739, "CCSD(T)": 0.745, "ZBL": 0.918, "Kr–C": 0.988, "Molière": 1.08}, "formulas'_errors_in_%_of_r²SCAN's_area": {"ZBL": 23.0, "Kr–C": 32.4, "Molière": 45.3}, "nuclear_stopping": {"H on Fe": {"energy_in_the_laboratory_eV": 102, "eV_Å²": {"r²SCAN": 2.65, "ZBL": 3.26}}, "Fe on H": {"energy_in_the_laboratory_eV": 5640, "eV_Å²": {"r²SCAN": 147.0, "ZBL": 180.0}}}}, {"energy_eV": 300, "area_Å²": {"r²SCAN": 0.348, "LDA": 0.347, "PBE0": 0.348, "ωB97M-V": 0.348, "Hartree–Fock": 0.35, "MP2": 0.347, "CCSD(T)": 0.348, "ZBL": 0.385, "Kr–C": 0.407, "Molière": 0.412}, "formulas'_errors_in_%_of_r²SCAN's_area": {"ZBL": 10.6, "Kr–C": 16.8, "Molière": 18.1}, "nuclear_stopping": {"H on Fe": {"energy_in_the_laboratory_eV": 305, "eV_Å²": {"r²SCAN": 3.71, "ZBL": 4.1}}, "Fe on H": {"energy_in_the_laboratory_eV": 16921, "eV_Å²": {"r²SCAN": 205.0, "ZBL": 227.0}}}}, {"energy_eV": 1000, "area_Å²": {"r²SCAN": 0.121, "LDA": 0.12, "PBE0": 0.121, "ωB97M-V": 0.121, "Hartree–Fock": 0.121, "MP2": 0.121, "CCSD(T)": 0.121, "ZBL": 0.123, "Kr–C": 0.127, "Molière": 0.123}, "formulas'_errors_in_%_of_r²SCAN's_area": {"ZBL": 2.1, "Kr–C": 5.3, "Molière": 1.5}, "nuclear_stopping": {"H on Fe": {"energy_in_the_laboratory_eV": 1018, "eV_Å²": {"r²SCAN": 4.28, "ZBL": 4.37}}, "Fe on H": {"energy_in_the_laboratory_eV": 56402, "eV_Å²": {"r²SCAN": 237.0, "ZBL": 242.0}}}}, {"energy_eV": 3000, "area_Å²": {"r²SCAN": 0.0347, "LDA": 0.0346, "PBE0": 0.0346, "ωB97M-V": 0.0347, "Hartree–Fock": 0.0347, "MP2": 0.0346, "CCSD(T)": 0.0347, "ZBL": 0.0353, "Kr–C": 0.0362, "Molière": 0.0342}, "formulas'_errors_in_%_of_r²SCAN's_area": {"ZBL": 1.8, "Kr–C": 4.4, "Molière": -1.3}, "nuclear_stopping": {"H on Fe": {"energy_in_the_laboratory_eV": 3054, "eV_Å²": {"r²SCAN": 3.69, "ZBL": 3.75}}, "Fe on H": {"energy_in_the_laboratory_eV": 169205, "eV_Å²": {"r²SCAN": 204.0, "ZBL": 208.0}}}}]}, "electronic_states": {"about": "In r²SCAN. The screening is the energy as a share of the bare nuclei's repulsion. The spin is the excess of electrons with one spin over those with the other, or 2S. Where S² is well over S(S + 1), the determinant mixes several spin states, and its spin needn't be the true ground state's. Other methods' spins are given where their lowest configuration's differs. A dipole is positive if the second atom's end is. The next configuration's energy is over the lowest's, and is given only where one that was run lies within 1 eV. It has to differ in its numbers of σ, π, δ or φ electrons, or of doubly filled orbitals.", "values": [{"distance_Å": 0.05, "screening": 0.698, "electrons": "13 σ, 11 π, 3 δ", "spin": 3, "S²": 3.75, "highest_filled_level_eV": -3.56, "dipole_D": 0.34, "next_configuration_eV": 0.11, "starts_tried": 30}, {"distance_Å": 0.07, "screening": 0.619, "electrons": "13 σ, 11 π, 3 δ", "spin": 3, "S²": 3.75, "highest_filled_level_eV": -3.42, "dipole_D": 0.43, "next_configuration_eV": 0.34, "starts_tried": 27}, {"distance_Å": 0.1, "screening": 0.524, "electrons": "13 σ, 11 π, 3 δ", "spin": 3, "S²": 3.75, "highest_filled_level_eV": -3.15, "dipole_D": 0.42, "next_configuration_eV": 0.23, "starts_tried": 25}, {"distance_Å": 0.125, "screening": 0.463, "electrons": "13 σ, 12 π, 2 δ", "spin": 3, "S²": 3.75, "highest_filled_level_eV": -3.31, "dipole_D": 0.22, "next_configuration_eV": 0.14, "starts_tried": 20}, {"distance_Å": 0.15, "screening": 0.412, "electrons": "13 σ, 12 π, 2 δ", "spin": 3, "S²": 3.75, "highest_filled_level_eV": -3.34, "dipole_D": 0.2, "next_configuration_eV": 0.35, "starts_tried": 19}, {"distance_Å": 0.2, "screening": 0.331, "electrons": "13 σ, 12 π, 2 δ", "spin": 3, "S²": 3.75, "highest_filled_level_eV": -3.45, "dipole_D": 0.21, "next_configuration_eV": 0.55, "starts_tried": 20}, {"distance_Å": 0.25, "screening": 0.263, "electrons": "13 σ, 12 π, 2 δ", "spin": 3, "S²": 3.75, "highest_filled_level_eV": -3.52, "dipole_D": 0.27, "next_configuration_eV": 0.61, "starts_tried": 25}, {"distance_Å": 0.3, "screening": 0.208, "electrons": "13 σ, 12 π, 2 δ", "spin": 3, "S²": 3.75, "highest_filled_level_eV": -3.53, "dipole_D": 0.36, "next_configuration_eV": 0.57, "starts_tried": 25}, {"distance_Å": 0.35, "screening": 0.163, "electrons": "13 σ, 12 π, 2 δ", "spin": 3, "S²": 3.75, "highest_filled_level_eV": -3.47, "dipole_D": 0.45, "next_configuration_eV": 0.46, "starts_tried": 28}, {"distance_Å": 0.4, "screening": 0.129, "electrons": "13 σ, 12 π, 2 δ", "spin": 3, "S²": 3.75, "highest_filled_level_eV": -3.37, "dipole_D": 0.55, "next_configuration_eV": 0.31, "starts_tried": 20}, {"distance_Å": 0.45, "screening": 0.103, "electrons": "13 σ, 12 π, 2 δ", "spin": 3, "S²": 3.76, "highest_filled_level_eV": -3.25, "dipole_D": 0.64, "next_configuration_eV": 0.13, "starts_tried": 20}, {"distance_Å": 0.5, "screening": 0.0823, "electrons": "14 σ, 11 π, 2 δ", "spin": 3, "S²": 3.76, "highest_filled_level_eV": -5.18, "dipole_D": 1.08, "next_configuration_eV": 0.03, "starts_tried": 20}, {"distance_Å": 0.6, "screening": 0.0537, "electrons": "14 σ, 11 π, 2 δ", "spin": 3, "S²": 3.76, "highest_filled_level_eV": -5.14, "dipole_D": 1.21, "next_configuration_eV": 0.23, "starts_tried": 20}, {"distance_Å": 0.7, "screening": 0.0351, "electrons": "14 σ, 11 π, 2 δ", "spin": 3, "S²": 3.76, "highest_filled_level_eV": -5.02, "dipole_D": 1.31, "next_configuration_eV": 0.28, "starts_tried": 20}, {"distance_Å": 0.8, "screening": 0.0222, "electrons": "14 σ, 11 π, 2 δ", "spin": 3, "S²": 3.76, "highest_filled_level_eV": -4.84, "dipole_D": 1.39, "next_configuration_eV": 0.28, "starts_tried": 20}, {"distance_Å": 0.9, "screening": 0.0127, "electrons": "14 σ, 11 π, 2 δ", "spin": 3, "S²": 3.77, "highest_filled_level_eV": -4.66, "dipole_D": 1.48, "next_configuration_eV": 0.27, "starts_tried": 20}, {"distance_Å": 1.0, "screening": 0.00556, "electrons": "14 σ, 11 π, 2 δ", "spin": 3, "S²": 3.77, "highest_filled_level_eV": -4.49, "dipole_D": 1.6, "next_configuration_eV": 0.21, "starts_tried": 26}, {"distance_Å": 1.1, "screening": 0.000304, "electrons": "14 σ, 11 π, 2 δ", "spin": 3, "S²": 3.77, "highest_filled_level_eV": -4.34, "dipole_D": 1.73, "next_configuration_eV": 0.1, "starts_tried": 26}, {"distance_Å": 1.2, "screening": -0.00351, "electrons": "14 σ, 11 π, 2 δ", "spin": 3, "S²": 3.78, "highest_filled_level_eV": -4.17, "dipole_D": 1.88, "spin_in_other_methods": {"Hartree–Fock": 5}, "next_configuration_eV": 0.01, "starts_tried": 25}, {"distance_Å": 1.3, "screening": -0.00637, "electrons": "14 σ, 10 π, 3 δ", "spin": 3, "S²": 3.82, "highest_filled_level_eV": -4.15, "dipole_D": 2.06, "spin_in_other_methods": {"Hartree–Fock": 5}, "next_configuration_eV": 0.05, "starts_tried": 26}]}, "convergence_with_the_basis": [{"distance_Å": 0.07, "r²SCAN_eV": {"double_zeta": 3309.8, "triple_zeta": 3308.9, "quadruple_zeta": 3308.8}, "triple_over_quadruple_in_%": 0.0}, {"distance_Å": 0.3, "r²SCAN_eV": {"double_zeta": 259.8, "triple_zeta": 259.2, "quadruple_zeta": 259.1}, "triple_over_quadruple_in_%": 0.0}, {"distance_Å": 0.6, "r²SCAN_eV": {"double_zeta": 33.7, "triple_zeta": 33.49, "quadruple_zeta": 33.42}, "triple_over_quadruple_in_%": 0.2}, {"distance_Å": 1.0, "r²SCAN_eV": {"double_zeta": 2.131, "triple_zeta": 2.082, "quadruple_zeta": 2.067}, "triple_over_quadruple_in_%": 0.7}], "against_VASP": {"about": "How close VASP's PAW files can come. These are other runs than those above: r²SCAN without spin and with Fermi smearing of 0.3 eV, for the pair and its atoms, so that both codes treat spin and occupations alike. The values are free energies. VASP had its PBE-made files, a cubic box of 11 Å and the stated cutoff. Its error is against PySCF with all electrons, and includes those of its frozen cores, its overlapping spheres, its cutoff and its box, and that of PySCF's basis. The box's reached 3.5% in tests with Cs, at 3 eV. VASP's error is given as a percentage only where the all-electron repulsion is over 3 eV. A null is a run that didn't converge or finish, as VASP's may not where its spheres overlap far.", "values": [{"distance_Å": 0.35, "all_electrons_eV": 172.0, "VASP_eV": {"H and Fe at 400 eV": 142.0, "H and Fe_pv at 400 eV": 215.4, "H_h_GW and Fe_sv_GW at 900 eV": 220.9}, "error_in_%": {"H and Fe at 400 eV": -17.5, "H and Fe_pv at 400 eV": 25.2, "H_h_GW and Fe_sv_GW at 900 eV": 28.4}}, {"distance_Å": 0.4, "all_electrons_eV": 118.0, "VASP_eV": {"H and Fe at 400 eV": 106.2, "H and Fe_pv at 400 eV": 156.5, "H_h_GW and Fe_sv_GW at 900 eV": 156.3}, "error_in_%": {"H and Fe at 400 eV": -10.0, "H and Fe_pv at 400 eV": 32.6, "H_h_GW and Fe_sv_GW at 900 eV": 32.5}}, {"distance_Å": 0.45, "all_electrons_eV": 82.54, "VASP_eV": {"H and Fe at 400 eV": 79.96, "H and Fe_pv at 400 eV": 114.1, "H_h_GW and Fe_sv_GW at 900 eV": 110.8}, "error_in_%": {"H and Fe at 400 eV": -3.1, "H and Fe_pv at 400 eV": 38.3, "H_h_GW and Fe_sv_GW at 900 eV": 34.2}}, {"distance_Å": 0.5, "all_electrons_eV": 58.78, "VASP_eV": {"H and Fe at 400 eV": 60.31, "H and Fe_pv at 400 eV": 83.32, "H_h_GW and Fe_sv_GW at 900 eV": 78.57}, "error_in_%": {"H and Fe at 400 eV": 2.6, "H and Fe_pv at 400 eV": 41.7, "H_h_GW and Fe_sv_GW at 900 eV": 33.7}}, {"distance_Å": 0.6, "all_electrons_eV": 30.94, "VASP_eV": {"H and Fe at 400 eV": 34.1, "H and Fe_pv at 400 eV": 43.93, "H_h_GW and Fe_sv_GW at 900 eV": 39.29}, "error_in_%": {"H and Fe at 400 eV": 10.2, "H and Fe_pv at 400 eV": 42.0, "H_h_GW and Fe_sv_GW at 900 eV": 27.0}}, {"distance_Å": 0.7, "all_electrons_eV": 16.43, "VASP_eV": {"H and Fe at 400 eV": 18.67, "H and Fe_pv at 400 eV": 22.35, "H_h_GW and Fe_sv_GW at 900 eV": 19.26}, "error_in_%": {"H and Fe at 400 eV": 13.6, "H and Fe_pv at 400 eV": 36.0, "H_h_GW and Fe_sv_GW at 900 eV": 17.3}}, {"distance_Å": 0.8, "all_electrons_eV": 8.158, "VASP_eV": {"H and Fe at 400 eV": 9.395, "H and Fe_pv at 400 eV": 10.49, "H_h_GW and Fe_sv_GW at 900 eV": 8.885}, "error_in_%": {"H and Fe at 400 eV": 15.2, "H and Fe_pv at 400 eV": 28.6, "H_h_GW and Fe_sv_GW at 900 eV": 8.9}}, {"distance_Å": 0.9, "all_electrons_eV": 3.156, "VASP_eV": {"H and Fe at 400 eV": 3.772, "H and Fe_pv at 400 eV": 3.974, "H_h_GW and Fe_sv_GW at 900 eV": 3.278}, "error_in_%": {"H and Fe at 400 eV": 19.5, "H and Fe_pv at 400 eV": 25.9, "H_h_GW and Fe_sv_GW at 900 eV": 3.9}}, {"distance_Å": 1.0, "all_electrons_eV": 0.057, "VASP_eV": {"H and Fe at 400 eV": 0.357, "H and Fe_pv at 400 eV": 0.341, "H_h_GW and Fe_sv_GW at 900 eV": 0.068}}, {"distance_Å": 1.1, "all_electrons_eV": -1.852, "VASP_eV": {"H and Fe at 400 eV": -1.701, "H and Fe_pv at 400 eV": -1.727, "H_h_GW and Fe_sv_GW at 900 eV": -1.848}}, {"distance_Å": 1.2, "all_electrons_eV": -2.991, "VASP_eV": {"H and Fe at 400 eV": -2.913, "H and Fe_pv at 400 eV": -2.922, "H_h_GW and Fe_sv_GW at 900 eV": -2.985}}, {"distance_Å": 1.3, "all_electrons_eV": -3.624, "VASP_eV": {"H and Fe at 400 eV": -3.582, "H and Fe_pv at 400 eV": -3.579, "H_h_GW and Fe_sv_GW at 900 eV": -3.617}}, {"distance_Å": 1.4, "all_electrons_eV": -3.923, "VASP_eV": {"H and Fe at 400 eV": -3.897, "H and Fe_pv at 400 eV": -3.895, "H_h_GW and Fe_sv_GW at 900 eV": -3.916}}]}, "notes_on_the_results": {"doubts": ["At 1.1, 1.2, 1.3 Å a coupled-cluster amplitude is over 0.25, so one determinant describes the pair poorly, and MP2 and CCSD(T) are less sure there."]}, "run_times": ["a free atom's levels in PySCF, in r²SCAN and then Hartree–Fock, to choose its frozen core, 2 runs (1 atoms): 2 to 9 s each on 16 vCPUs (AMD EPYC).", "all-electron runs of a free atom in PySCF: a search of its configurations in r²SCAN, and then LDA, PBE0, ωB97M-V, Hartree–Fock, MP2 and CCSD(T), 2 runs (1 atoms): 9 to 132 s each on 16 vCPUs (AMD EPYC).", "all-electron runs of the pair at each distance in PySCF: a search of its configurations in r²SCAN, and then LDA, PBE0, ωB97M-V, Hartree–Fock, MP2 and CCSD(T) (2 atoms): 2,049 s on 16 vCPUs (AMD EPYC).", "a search of the pair's configurations, in all-electron Hartree–Fock in PySCF (2 atoms): 201 s on 16 vCPUs (Intel Xeon).", "all-electron runs of a free atom in PySCF, from each high-spin filling of its s and d orbitals: r²SCAN, LDA, PBE0, ωB97M-V, Hartree–Fock, MP2 and CCSD(T) (1 atoms): 222 s on 16 vCPUs (Intel Xeon).", "all-electron r²SCAN single points without spin in PySCF, of the pair and its atoms (2 atoms): 42 s on 16 vCPUs (AMD EPYC)."]}